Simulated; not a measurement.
{"material": "amorphous Ta₅₄Al₂₉Bi₉Ti₈ oxide", "family": "optical oxide films and glasses", "design": {"base": "Ta", "second": "Al", "second_percent": 29, "third": "Ti", "third_percent": 8, "fourth": "Bi", "fourth_percent": 9}, "nominal_atomic_percent": {"Al": 9.42, "Bi": 2.92, "O": 67.53, "Ta": 17.53, "Ti": 2.6}, "method": "One cell of this glass, which learned potentials quenched from the melt and DFT then relaxed. One cell's values scatter about the glass's. Springs kept the hot anions from pairing. So fast a quench leaves more disorder than a real glass has, and the composition may really crystallise or unmix. VASP then calculated the cells in r²SCAN+rVV10 at one k-point, without spin. A cell counts as relaxed if no force is over 0.15 eV/Å. A learned potential proposes how the ions follow a strain or a field, and directions in which it slides are pinned. That can leave one cell's modulus a fifth too high. The moduli are Voigt's averages, an upper bound. Neighbours are counted within 1.32 times the cation's usual distance to its three nearest anions, and their means are over the cations. The mean bond length averages each kind of bond's median. The formation energy is from the elements' crystals and molecules, whose runs had their own cutoff and k-meshes, with no correction. The electrons' responses are plain r²SCAN's. The spectrum is of independent electrons on a finer mesh, with the empty bands raised by HSE06's shift. Tauc's line is fitted where α is 30,000 to 200,000 per cm, and no gap is given where it ends well below the cells' lowest transitions. The index is at 633 nm, from ε∞ in a finite field, with that spectrum's dispersion.", "check_against_measurements": {"summary": "Against measurements on dense films and bulk glasses of oxides and oxynitrides, this method's mean error, and its root-mean-square error in a change, were: density 1% low and 5% (45 cases); Young's modulus 18% low and 21% (29 cases); index 1% high and 3% (34 cases); dielectric constant κ 3% low and 37% (76 cases); Tauc gap 13% low and 23% (31 cases, and 1 with no value). Over amorphous materials of all sorts, they were 1% high and 2% for 50 bond lengths, and 1% high and 13% for 53 coordination numbers. No formation energy or thermal conductivity was compared.", "properties": {"density": {"bar": "met", "least_change_taken_as_resolved": "12%"}, "Young's modulus": {"bar": "missed, with an error in a change of 21% (23% among films), against a bar of 11% and 64% for predicting no change", "least_change_taken_as_resolved": "26%"}, "refractive index": {"bar": "missed, with an error in a change of 4.1% among films, against a bar of 3.5% and 19% for predicting no change", "least_change_taken_as_resolved": "7%"}, "dielectric constant κ": {"bar": "missed, with an error in a change of 37% (45% among films), against a bar of 15% and 90% for predicting no change", "least_change_taken_as_resolved": "57%"}, "Tauc gap": {"bar": "missed, with an error in a change of 23%, against a bar of 9% and 39% for predicting no change", "least_change_taken_as_resolved": "26%"}, "mean bond length": {"bar": "missed, with an error in a change of 2.7% among films, against a bar of 2% and 22% for predicting no change", "least_change_taken_as_resolved": "4%"}, "mean coordination number": {"bar": "missed, with an error in a change of 13% (15% among films), against a bar of 10% and 69% for predicting no change", "least_change_taken_as_resolved": "17%"}}}, "atoms_in_the_cell": {"Al": 9, "Bi": 3, "O": 69, "Ta": 18, "Ti": 3}, "density_g_per_cm3": 6.937, "youngs_modulus_gpa": 118.049, "mean_coordination": 5.636, "mean_bond_length_angstrom": 1.984, "formation_energy_ev_per_atom": -2.992, "bulk_modulus_gpa": 85.848, "shear_modulus_gpa": 46.446, "failures": [], "structure_from_the_learned_potential": {"cubic_cell_side_angstrom": 10.896, "positions_angstrom": {"Al": [[10.206, 5.15, 4.979], [8.68, 7.238, 10.119], [10.188, 0.639, 6.518], [3.718, 6.459, 3.808], [9.934, 8.397, 5.983], [3.653, 10.226, 9.51], [3.981, 7.938, 1.05], [8.851, 1.213, 9.354], [9.301, 6.229, 2.059]], "Bi": [[3.26, 8.235, 6.745], [6.936, 4.001, 0.291], [4.59, 2.828, 3.562]], "O": [[7.16, 6.397, 9.874], [9.75, 7.534, 8.707], [1.794, 10.246, 8.93], [7.593, 2.497, 3.936], [5.6, 8.963, 0.951], [7.685, 2.729, 9.309], [4.517, 6.718, 10.828], [4.092, 5.765, 8.405], [2.857, 0.861, 10.377], [8.406, 8.837, 10.831], [5.895, 2.386, 1.319], [10.626, 8.781, 4.427], [8.414, 0.786, 0.248], [3.389, 4.784, 3.366], [6.292, 8.901, 9.488], [4.415, 0.314, 8.138], [0.172, 2.763, 2.344], [4.356, 6.342, 5.449], [5.685, 3.89, 5.168], [6.788, 4.374, 7.514], [2.361, 7.532, 4.179], [10.292, 6.578, 6.06], [0.551, 8.271, 10.446], [9.672, 4.825, 8.341], [8.772, 3.458, 1.169], [0.782, 4.715, 4.18], [2.989, 10.318, 6.019], [5.918, 6.886, 7.432], [8.788, 0.231, 5.314], [1.118, 7.817, 7.655], [3.747, 0.749, 1.892], [3.155, 3.246, 1.272], [9.736, 6.235, 0.305], [10.849, 6.997, 2.361], [2.308, 7.305, 1.48], [8.264, 8.36, 6.455], [6.972, 6.023, 5.292], [1.386, 5.838, 9.525], [2.029, 3.038, 9.305], [2.35, 2.256, 3.623], [2.226, 10.251, 3.364], [1.102, 4.878, 1.206], [5.988, 0.353, 4.491], [4.968, 2.785, 9.667], [9.326, 0.84, 2.645], [6.545, 4.707, 2.648], [9.009, 4.038, 5.772], [3.844, 1.586, 5.396], [4.732, 7.464, 2.7], [0.717, 9.533, 1.717], [1.277, 4.979, 7.106], [6.758, 8.622, 4.305], [10.452, 9.775, 6.979], [0.673, 1.368, 7.628], [0.735, 0.92, 0.624], [3.159, 9.424, 0.31], [9.101, 5.309, 3.562], [7.297, 10.166, 2.229], [3.895, 8.57, 8.764], [7.389, 0.168, 9.073], [10.19, 10.785, 9.353], [5.365, 9.242, 6.35], [5.306, 0.295, 10.46], [6.251, 1.458, 6.992], [7.813, 7.125, 2.018], [10.281, 2.262, 10.026], [3.774, 3.835, 6.993], [0.449, 0.896, 5.169], [9.121, 1.755, 7.526]], "Ta": [[7.08, 10.147, 10.875], [2.588, 4.52, 8.32], [5.037, 0.253, 6.184], [0.195, 9.208, 8.833], [7.383, 4.437, 4.224], [9.847, 1.899, 1.18], [1.63, 3.895, 2.729], [0.909, 6.566, 0.368], [0.995, 8.366, 3.167], [1.027, 1.348, 9.406], [2.174, 10.726, 1.297], [6.558, 8.364, 2.513], [7.833, 0.629, 3.833], [5.214, 5.119, 6.67], [8.498, 3.608, 7.641], [5.497, 7.264, 9.327], [2.182, 0.664, 4.74], [4.253, 2.024, 0.418]], "Ti": [[0.056, 6.262, 7.861], [6.717, 7.834, 5.967], [5.908, 1.342, 8.823]]}}, "structure_relaxed_by_dft": {"cubic_cell_side_angstrom": 10.876, "positions_angstrom": {"Al": [[10.197, 5.094, 4.974], [8.68, 7.222, 10.106], [10.125, 0.612, 6.492], [3.673, 6.489, 3.805], [9.913, 8.328, 6.002], [3.645, 10.193, 9.51], [3.999, 7.941, 1.081], [8.848, 1.212, 9.338], [9.293, 6.205, 2.062]], "Bi": [[3.204, 8.176, 6.724], [6.878, 4.041, 0.339], [4.753, 2.482, 3.623]], "O": [[7.16, 6.38, 9.86], [9.749, 7.511, 8.704], [1.795, 10.209, 8.922], [7.507, 2.484, 3.882], [5.631, 8.951, 0.975], [7.639, 2.703, 9.268], [4.526, 6.716, 10.834], [4.108, 5.75, 8.412], [2.855, 0.841, 10.36], [8.441, 8.83, 10.8], [5.906, 2.347, 1.338], [10.55, 8.726, 4.422], [8.403, 0.793, 0.237], [3.361, 4.874, 3.265], [6.303, 8.887, 9.471], [4.389, 0.31, 8.128], [0.205, 2.809, 2.267], [4.315, 6.331, 5.438], [5.678, 3.898, 5.132], [6.774, 4.401, 7.486], [2.355, 7.589, 4.246], [10.269, 6.519, 6.062], [0.61, 8.25, 10.427], [9.649, 4.812, 8.328], [8.764, 3.525, 1.142], [0.797, 4.637, 4.207], [2.922, 10.273, 6.022], [5.884, 6.906, 7.384], [8.697, 0.206, 5.316], [1.094, 7.805, 7.615], [3.783, 0.719, 1.908], [3.149, 3.194, 1.252], [9.739, 6.225, 0.31], [10.846, 6.976, 2.349], [2.324, 7.333, 1.556], [8.25, 8.273, 6.519], [6.943, 6.082, 5.181], [1.388, 5.819, 9.508], [2.027, 3.01, 9.293], [2.346, 2.188, 3.597], [2.196, 10.24, 3.37], [1.201, 4.882, 1.214], [5.833, 0.531, 4.408], [4.963, 2.781, 9.646], [9.278, 0.928, 2.669], [6.591, 4.732, 2.568], [8.948, 4.018, 5.747], [3.74, 1.592, 5.477], [4.746, 7.509, 2.765], [0.698, 9.525, 1.715], [1.286, 4.957, 7.1], [6.937, 8.839, 4.312], [10.407, 9.744, 6.962], [0.702, 1.323, 7.573], [0.732, 0.912, 0.606], [3.178, 9.411, 0.331], [9.108, 5.287, 3.557], [7.269, 10.195, 2.182], [3.904, 8.55, 8.763], [7.393, 0.16, 9.035], [10.179, 10.775, 9.327], [5.326, 9.239, 6.24], [5.304, 0.281, 10.415], [6.216, 1.458, 6.971], [7.831, 7.151, 2.05], [10.264, 2.27, 9.983], [3.761, 3.826, 6.983], [0.338, 0.911, 5.11], [9.107, 1.742, 7.502]], "Ta": [[7.097, 10.127, 10.864], [2.59, 4.508, 8.337], [4.94, 0.243, 6.225], [0.183, 9.172, 8.825], [7.367, 4.426, 4.179], [9.851, 1.965, 1.168], [1.753, 3.893, 2.76], [0.929, 6.549, 0.409], [0.985, 8.365, 3.181], [1.032, 1.32, 9.366], [2.162, 10.709, 1.313], [6.557, 8.365, 2.567], [7.794, 0.582, 3.792], [5.185, 5.108, 6.644], [8.467, 3.589, 7.627], [5.486, 7.254, 9.302], [2.094, 0.668, 4.769], [4.259, 2.0, 0.409]], "Ti": [[0.066, 6.197, 7.865], [6.721, 7.837, 5.911], [5.944, 1.355, 8.802]]}}, "run_times": ["melt and quench on the learned potential PET-MAD-S 1.6 (with VASP's single points, to correct its pressure), 6 runs (98 to 102 atoms): 7,215 to 7,992 s each on 4 vCPUs (AMD EPYC).", "r²SCAN+rVV10 relaxation in VASP, 6 runs (98 to 102 atoms): 870 to 3,631 s each on 16 vCPUs (AMD EPYC).", "r²SCAN response to a field in VASP, 4 runs (98 to 102 atoms): 1,908 to 2,592 s each on 16 vCPUs (AMD EPYC).", "r²SCAN response to a field in VASP (again, by damped steps, as the Born charges had missed their sum rule) (102 atoms): 2,364 s on 16 vCPUs (AMD EPYC).", "r²SCAN+rVV10 force constants in VASP, 4 runs (98 to 102 atoms): 635 to 1,061 s each on 16 vCPUs (AMD EPYC, Intel Xeon).", "r²SCAN+rVV10 elastic constants in VASP, with no result: 955 s on 16 vCPUs (Intel Xeon).", "HSE06 levels in VASP, 4 runs (98 to 102 atoms): 212 to 256 s each on 16 vCPUs (AMD EPYC, Intel Xeon).", "r²SCAN optical spectrum in VASP, 4 runs (98 to 102 atoms): 426 to 826 s each on 16 vCPUs (AMD EPYC, Intel Xeon).", "r²SCAN+rVV10 elastic constants in VASP, 5 runs (98 to 102 atoms): 1,066 to 1,415 s each on 16 vCPUs (AMD EPYC)."]}